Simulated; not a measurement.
{"material": "P-6m2 WN(10-10) on P2₁/m Nb₂Se₃(10-1)", "family": "joints between two conductors", "design": {"substrate": "Nb2Se3", "film": "WN", "fit": 1}, "method": "One abrupt interface between two stoichiometric slabs in vacuum, at 0 K, with the film strained to the substrate. Indices are on the axes of each space group's standard setting. Each crystal was relaxed beforehand in r²SCAN+rVV10 in VASP. The learned potential PET-MAD ranked its faces and endings, and with D3 chose the arrangement, and but for magnetic metals and some other magnets set the film's thinning and inner displacements and each slab's far face, which DFT holds as they are. r²SCAN+rVV10 in our DFT code (PAW, 480 eV, dipole correction) relaxed up to 6 Å on each side of the interface, and the same atoms of each slab alone, for up to three pairs of endings. The values are those of the pair with the highest work of separation less the cost of its two cuts, which is the potential's less what the bare slabs gain in DFT.", "check_against_measurements": {"summary": "The works were compared with published values for 30 pairs. The 6 pairs of solid elements, whose values rest on estimated surface energies, were 0.27 J/m² off (root mean square), but the 24 of a metal on a carbide, nitride or boride, mostly measured as liquid drops and then raised by 28% (the median by which the solid metals' calculated surface energies exceed their liquids' measured surface tensions), were 1.3 J/m² too high on average, and their differences hardly beat predicting none (1.15 against 1.26 J/m²). The work functions of 41 faces, nearly all of elements, were 0.31 eV off, and 0.11 eV too low on average. Works between other compounds, and the distance, are unchecked. About a fifth of the library was added after this comparison: most of its magnets, ordered alloys and semimetals, every crystal of over 24 atoms, and those with Pr, Nd or a noble gas.", "properties": {"work of separation": {"bar": "missed, with an error in a change of 1.18 J/m², against a bar of 0.45 and 1.44 for predicting no change", "least_change_taken_as_resolved": "1.45 J/m²"}, "contact potential": {"bar": "missed, with an error in a change of 0.41 eV, against a bar of 0.30 and 0.82 for predicting no change", "least_change_taken_as_resolved": "0.45 eV"}}}, "warnings": ["Nothing tests how far the two crystals would react in time, or whether this interface could be grown. Other faces, endings or oxygen contents can give very different values."], "substrate": {"formula": "Nb2Se3", "space_group": "P2_1/m", "lattice_lengths_A": [6.554, 3.453, 9.237], "face": "(10-1)", "cells_in_the_ending": 1, "outer_planes_before_relaxing": "Se₂, NbSe at 0.6 Å, Nb₂ at 1.8 Å, NbSe at 3.1 Å", "on_the_relaxed_bare_face": "each element's outermost atom lies at a depth of 0.0 Å for Se and 1.0 Å for Nb", "bare_work_function_eV": 4.86}, "film": {"formula": "WN", "space_group": "P-6m2", "lattice_lengths_A": [2.845, 2.845, 2.888], "face": "(10-10)", "cells_in_the_ending": 1, "outer_planes_before_relaxing": "N, W at 0.8 Å, N at 2.5 Å", "on_the_relaxed_bare_face": "each element's outermost atom lies at a depth of 0.0 Å for N and 0.7 Å for W", "note": "The lattice lengths are the unstrained crystal's, and the bare levels the strained film's.", "bare_work_function_eV": 5.03}, "fit": "13 cells of WN(10-10) on 3 of Nb₂Se₃(10-1), with [1-21-2] along [101], in 103.2 Å² and 190 atoms; the film is strained by +0.1% and −3.4% in the plane and +1.8% along its normal", "values": {"work_of_separation_J_per_m2": 0.46, "shortest_distance_across_A": 3.11, "contact_potential_eV": 0.18}, "standard_errors": {}, "definitions": {"work_of_separation_J_per_m2": "The energy to part the interface into two relaxed slabs, with the film still strained.", "shortest_distance_across_A": "The shortest distance between an atom of the substrate and one of the film.", "contact_potential_eV": "The film's work function less the substrate's, on the bare faces that join."}, "search": ["the learned potential PET-MAD, with D3's dispersion, relaxed 32 placings, and has a work of separation of 0.48 J/m² for this one", "Nb₂Se₃ ends, before relaxing and in one cell of its face, in Se₂, NbSe at 0.6 Å, Nb₂ at 1.8 Å, NbSe at 3.1 Å", "WN ends, before relaxing and in one cell of its face, in N, W at 0.8 Å, N at 2.5 Å"], "other_endings": [], "bonding": "shortest distance across 3.11 Å (N–Se, the film's atom first); contacts within 1.17 times their covalent radii and 0.7 Å of both atoms' shortest: none", "structure": {"cell_A": [[0.0, 9.964, 0.0], [-10.358, 0.0, 0.0], [0.0, 0.0, 36.0]], "symbols": "Se Se Se Nb Nb Nb Nb Se Se Se Se Se Se Nb Nb Nb Nb Se Se Se Se Se Se Nb Nb Nb Nb Se Se Se Se Se Se Nb Nb Nb Nb Se Se Se Se Se Se Nb Nb Nb Nb Se Se Se Se Se Se Nb Nb Nb Nb Se Se Se W N W N W N W N W N W N W N W N W N W N W N W N W N W N W N W N W N W N W N W N W N W N W N W N W N W N W N W N W N W N W N W N W N W N W N W N W N W N W N W N W N W N W N W N W N W N W N W N W N W N W N W N W N W N W N W N W N W N W N W N W N W N W N W N W N", "substrate_atoms": 60, "positions_from_the_learned_potential_A": [[-6.04, 9.72, 6.66], [-4.32, 6.45, 6.52], [-6.04, 3.46, 7.02], [-4.31, 1.62, 7.49], [-4.31, 8.32, 8.23], [-6.04, 5.9, 8.36], [-6.04, 2.66, 9.53], [-4.31, 0.77, 9.82], [-6.04, 7.8, 10.03], [-4.31, 4.66, 10.18], [-6.05, 2.51, 12.48], [-4.32, 9.35, 12.59], [-6.02, 6.38, 12.8], [-4.3, 4.49, 13.1], [-4.28, 1.25, 14.29], [-5.89, 8.73, 14.46], [-6.05, 5.52, 15.16], [-4.3, 3.69, 15.61], [-6.11, 0.75, 15.98], [-4.29, 7.35, 16.01], [-2.58, 9.72, 6.66], [-0.86, 6.45, 6.52], [-2.58, 3.46, 7.02], [-0.86, 1.62, 7.49], [-0.86, 8.32, 8.23], [-2.59, 5.9, 8.36], [-2.59, 2.66, 9.53], [-0.86, 0.77, 9.82], [-2.59, 7.8, 10.03], [-0.86, 4.66, 10.18], [-2.57, 2.51, 12.48], [-0.91, 9.33, 12.67], [-2.6, 6.39, 12.8], [-0.86, 4.52, 13.1], [-0.66, 1.32, 14.27], [-2.71, 8.74, 14.44], [-2.55, 5.52, 15.16], [-0.82, 3.71, 15.61], [-2.53, 0.71, 16.04], [-0.86, 7.42, 15.97], [-9.49, 9.72, 6.66], [-7.77, 6.45, 6.52], [-9.49, 3.46, 7.02], [-7.76, 1.62, 7.49], [-7.77, 8.32, 8.23], [-9.5, 5.9, 8.36], [-9.49, 2.66, 9.53], [-7.77, 0.77, 9.82], [-9.49, 7.8, 10.03], [-7.76, 4.66, 10.18], [-9.5, 2.53, 12.41], [-7.71, 9.33, 12.7], [-9.49, 6.4, 12.8], [-7.76, 4.52, 13.11], [-7.99, 1.34, 14.24], [-9.51, 8.77, 14.4], [-9.49, 5.58, 15.17], [-7.79, 3.72, 15.64], [-9.47, 0.61, 16.16], [-7.74, 7.41, 16.0], [-6.8, 1.52, 29.48], [-7.2, 9.57, 28.73], [-6.0, 0.38, 27.07], [-6.41, 8.42, 26.2], [-6.81, 1.52, 24.56], [-7.21, 9.57, 23.71], [-6.01, 0.37, 22.05], [-6.41, 8.42, 21.25], [-6.8, 1.52, 19.58], [-7.2, 9.56, 18.88], [-9.19, 9.95, 29.48], [-9.59, 8.04, 28.73], [-8.39, 8.81, 27.07], [-8.8, 6.89, 26.2], [-9.2, 9.95, 24.56], [-9.6, 8.03, 23.71], [-8.4, 8.8, 22.04], [-8.79, 6.88, 21.25], [-9.18, 9.94, 19.57], [-9.59, 8.02, 18.88], [-2.82, 0.76, 29.48], [-3.22, 8.81, 28.73], [-2.02, 9.57, 27.07], [-2.42, 7.66, 26.2], [-2.82, 0.76, 24.56], [-3.23, 8.8, 23.71], [-2.02, 9.57, 22.04], [-2.42, 7.65, 21.25], [-2.81, 0.75, 19.56], [-3.21, 8.79, 18.88], [-5.21, 9.19, 29.48], [-5.61, 7.27, 28.73], [-4.41, 8.04, 27.07], [-4.81, 6.12, 26.2], [-5.21, 9.19, 24.56], [-5.62, 7.27, 23.71], [-4.42, 8.04, 22.05], [-4.81, 6.12, 21.25], [-5.2, 9.18, 19.59], [-5.6, 7.27, 18.89], [-7.6, 7.66, 29.48], [-8.0, 5.74, 28.73], [-6.8, 6.51, 27.07], [-7.2, 4.59, 26.2], [-7.6, 7.65, 24.56], [-8.01, 5.73, 23.71], [-6.81, 6.5, 22.05], [-7.2, 4.58, 21.25], [-7.59, 7.65, 19.57], [-8.0, 5.72, 18.88], [-9.99, 6.12, 29.48], [-0.03, 4.21, 28.73], [-9.19, 4.97, 27.07], [-9.59, 3.06, 26.2], [-9.99, 6.12, 24.56], [-0.04, 4.2, 23.71], [-9.2, 4.97, 22.05], [-9.59, 3.05, 21.25], [-9.98, 6.11, 19.59], [-0.02, 4.2, 18.88], [-1.23, 8.42, 29.48], [-1.63, 6.51, 28.73], [-0.43, 7.27, 27.07], [-0.83, 5.36, 26.2], [-1.23, 8.42, 24.56], [-1.63, 6.5, 23.71], [-0.43, 7.27, 22.05], [-0.83, 5.35, 21.25], [-1.22, 8.42, 19.58], [-1.62, 6.49, 18.89], [-3.62, 6.89, 29.48], [-4.02, 4.97, 28.73], [-2.82, 5.74, 27.07], [-3.22, 3.82, 26.2], [-3.62, 6.89, 24.56], [-4.02, 4.97, 23.71], [-2.82, 5.73, 22.05], [-3.22, 3.82, 21.25], [-3.61, 6.88, 19.59], [-4.01, 4.97, 18.88], [-6.01, 5.36, 29.48], [-6.41, 3.44, 28.73], [-5.21, 4.21, 27.07], [-5.61, 2.29, 26.2], [-6.01, 5.35, 24.56], [-6.41, 3.44, 23.71], [-5.21, 4.2, 22.05], [-5.61, 2.28, 21.25], [-6.0, 5.34, 19.58], [-6.4, 3.43, 18.87], [-8.4, 3.82, 29.48], [-8.8, 1.91, 28.73], [-7.6, 2.68, 27.07], [-8.0, 0.76, 26.2], [-8.4, 3.82, 24.56], [-8.8, 1.9, 23.71], [-7.6, 2.67, 22.05], [-8.0, 0.75, 21.24], [-8.39, 3.81, 19.59], [-8.79, 1.91, 18.89], [-2.02, 4.59, 29.48], [-2.42, 2.67, 28.73], [-1.22, 3.44, 27.07], [-1.63, 1.52, 26.2], [-2.03, 4.59, 24.56], [-2.43, 2.67, 23.71], [-1.23, 3.43, 22.05], [-1.63, 1.52, 21.24], [-2.02, 4.58, 19.59], [-2.41, 2.67, 18.87], [-4.41, 3.06, 29.48], [-4.81, 1.14, 28.73], [-3.61, 1.91, 27.07], [-4.02, 9.96, 26.2], [-4.42, 3.05, 24.56], [-4.82, 1.14, 23.71], [-3.62, 1.9, 22.04], [-4.01, 9.95, 21.25], [-4.4, 3.05, 19.58], [-4.8, 1.13, 18.88], [-0.43, 2.29, 29.48], [-0.83, 0.37, 28.73], [-9.99, 1.14, 27.07], [-0.03, 9.19, 26.2], [-0.43, 2.29, 24.56], [-0.83, 0.37, 23.71], [-9.99, 1.13, 22.05], [-0.03, 9.18, 21.24], [-0.43, 2.28, 19.59], [-0.82, 0.37, 18.88]], "relaxed_positions_A": [[-6.04, 9.72, 6.66], [-4.32, 6.45, 6.52], [-6.04, 3.46, 7.02], [-4.31, 1.62, 7.49], [-4.31, 8.32, 8.23], [-6.04, 5.9, 8.36], [-6.04, 2.66, 9.53], [-4.31, 0.77, 9.82], [-6.04, 7.8, 10.03], [-4.31, 4.66, 10.18], [-6.05, 2.55, 12.53], [-4.26, 9.38, 12.61], [-6.01, 6.39, 12.85], [-4.29, 4.51, 13.17], [-4.13, 1.3, 14.31], [-5.88, 8.68, 14.42], [-6.03, 5.53, 15.23], [-4.29, 3.68, 15.68], [-6.06, 0.72, 15.92], [-4.28, 7.4, 16.04], [-2.58, 9.72, 6.66], [-0.86, 6.45, 6.52], [-2.58, 3.46, 7.02], [-0.86, 1.62, 7.49], [-0.86, 8.32, 8.23], [-2.59, 5.9, 8.36], [-2.59, 2.66, 9.53], [-0.86, 0.77, 9.82], [-2.59, 7.8, 10.03], [-0.86, 4.66, 10.18], [-2.58, 2.53, 12.49], [-0.89, 9.36, 12.59], [-2.58, 6.4, 12.84], [-0.86, 4.54, 13.17], [-0.8, 1.32, 14.25], [-2.59, 8.72, 14.43], [-2.57, 5.53, 15.22], [-0.84, 3.69, 15.67], [-2.53, 0.64, 16.14], [-0.86, 7.43, 16.04], [-9.49, 9.72, 6.66], [-7.77, 6.45, 6.52], [-9.49, 3.46, 7.02], [-7.76, 1.62, 7.49], [-7.77, 8.32, 8.23], [-9.5, 5.9, 8.36], [-9.49, 2.66, 9.53], [-7.77, 0.77, 9.82], [-9.49, 7.8, 10.03], [-7.76, 4.66, 10.18], [-9.51, 2.55, 12.46], [-7.74, 9.37, 12.73], [-9.49, 6.41, 12.84], [-7.76, 4.53, 13.18], [-8.01, 1.39, 14.26], [-9.6, 8.72, 14.37], [-9.51, 5.57, 15.23], [-7.79, 3.71, 15.69], [-9.52, 0.58, 16.13], [-7.74, 7.43, 15.99], [-6.8, 1.52, 29.53], [-7.2, 9.57, 28.78], [-6.0, 0.37, 27.12], [-6.4, 8.42, 26.25], [-6.8, 1.52, 24.61], [-7.2, 9.56, 23.76], [-6.0, 0.37, 22.1], [-6.41, 8.41, 21.3], [-6.8, 1.52, 19.62], [-7.2, 9.57, 18.9], [-9.19, 9.95, 29.53], [-9.59, 8.04, 28.78], [-8.39, 8.8, 27.12], [-8.79, 6.89, 26.25], [-9.19, 9.95, 24.61], [-9.59, 8.03, 23.76], [-8.4, 8.8, 22.09], [-8.78, 6.88, 21.3], [-9.19, 9.95, 19.62], [-9.59, 8.03, 18.91], [-2.81, 0.75, 29.53], [-3.21, 8.8, 28.78], [-2.01, 9.57, 27.12], [-2.41, 7.65, 26.25], [-2.81, 0.75, 24.61], [-3.22, 8.8, 23.76], [-2.02, 9.56, 22.09], [-2.42, 7.65, 21.31], [-2.82, 0.75, 19.6], [-3.21, 8.79, 18.91], [-5.2, 9.19, 29.53], [-5.6, 7.27, 28.78], [-4.4, 8.04, 27.12], [-4.8, 6.12, 26.25], [-5.2, 9.18, 24.61], [-5.61, 7.27, 23.76], [-4.41, 8.03, 22.1], [-4.81, 6.12, 21.31], [-5.21, 9.18, 19.63], [-5.61, 7.27, 18.91], [-7.59, 7.65, 29.53], [-7.99, 5.74, 28.78], [-6.79, 6.5, 27.12], [-7.19, 4.59, 26.25], [-7.59, 7.65, 24.61], [-8.0, 5.73, 23.76], [-6.8, 6.5, 22.1], [-7.2, 4.58, 21.3], [-7.6, 7.65, 19.61], [-8.0, 5.72, 18.89], [-9.98, 6.12, 29.53], [-0.02, 4.2, 28.78], [-9.18, 4.97, 27.12], [-9.58, 3.05, 26.25], [-9.99, 6.12, 24.61], [-0.03, 4.2, 23.76], [-9.19, 4.97, 22.1], [-9.59, 3.05, 21.31], [-9.99, 6.12, 19.63], [-0.03, 4.2, 18.89], [-1.22, 8.42, 29.53], [-1.62, 6.5, 28.78], [-0.42, 7.27, 27.12], [-0.82, 5.35, 26.25], [-1.22, 8.42, 24.61], [-1.62, 6.5, 23.76], [-0.43, 7.27, 22.1], [-0.83, 5.35, 21.31], [-1.23, 8.42, 19.63], [-1.63, 6.49, 18.91], [-3.61, 6.89, 29.53], [-4.01, 4.97, 28.78], [-2.81, 5.74, 27.12], [-3.21, 3.82, 26.25], [-3.61, 6.88, 24.61], [-4.01, 4.97, 23.76], [-2.82, 5.73, 22.1], [-3.22, 3.82, 21.3], [-3.61, 6.88, 19.63], [-4.01, 4.97, 18.88], [-6.0, 5.35, 29.53], [-6.4, 3.44, 28.78], [-5.2, 4.21, 27.12], [-5.6, 2.29, 26.25], [-6.0, 5.35, 24.61], [-6.4, 3.43, 23.76], [-5.21, 4.2, 22.1], [-5.61, 2.28, 21.3], [-6.0, 5.35, 19.62], [-6.4, 3.43, 18.89], [-8.39, 3.82, 29.53], [-8.79, 1.9, 28.78], [-7.59, 2.67, 27.12], [-7.99, 0.76, 26.25], [-8.39, 3.82, 24.61], [-8.79, 1.9, 23.76], [-7.6, 2.67, 22.1], [-8.0, 0.75, 21.3], [-8.4, 3.82, 19.63], [-8.79, 1.91, 18.91], [-2.01, 4.59, 29.53], [-2.41, 2.67, 28.78], [-1.21, 3.44, 27.12], [-1.62, 1.52, 26.25], [-2.02, 4.59, 24.61], [-2.42, 2.67, 23.76], [-1.23, 3.43, 22.1], [-1.63, 1.52, 21.3], [-2.02, 4.58, 19.63], [-2.42, 2.68, 18.89], [-4.4, 3.05, 29.53], [-4.8, 1.14, 28.78], [-3.6, 1.91, 27.12], [-4.01, 9.95, 26.25], [-4.41, 3.05, 24.61], [-4.81, 1.13, 23.76], [-3.61, 1.9, 22.09], [-4.0, 9.95, 21.3], [-4.41, 3.05, 19.62], [-4.81, 1.13, 18.9], [-0.42, 2.29, 29.53], [-0.82, 0.37, 28.78], [-9.98, 1.14, 27.12], [-0.02, 9.19, 26.25], [-0.42, 2.29, 24.61], [-0.83, 0.37, 23.76], [-9.99, 1.13, 22.1], [-0.02, 9.18, 21.3], [-0.43, 2.28, 19.63], [-0.82, 0.37, 18.91]], "largest_force_eV_per_A": 0.012}, "run_times": ["structure search with the learned potential PET-MAD and D3 (190 atoms): 258 s on 16 vCPUs (AMD EPYC).", "r²SCAN+rVV10 relaxation of a slab in our DFT code, 3 runs (60 to 190 atoms): 133 to 708 s each on 16 vCPUs (AMD EPYC, Intel Xeon).", "r²SCAN+rVV10 single point of a slab in our DFT code (190 atoms): 229 s on 60 vCPUs (AMD EPYC).", "r²SCAN+rVV10 single point of a slab in our DFT code, 2 runs (60 to 130 atoms): 52 to 166 s each on 16 vCPUs (AMD EPYC)."]}